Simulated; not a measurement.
{"formula": "AgCrOF4", "space_group": "P-1", "property": "plasma frequency and Fermi velocity", "method": {"name": "r²SCAN+U (U = 1 eV on Cr)", "program": "The DFT code and BoltzTraP2 26.3.1", "known_error": "In our tests on 28 metals, its plasma frequencies missed the measured ones by 13% in the median and were mostly too high, most of all in the magnets Fe and FeSn, at 1.7 and 2.6 times the measured."}, "notes": ["BoltzTraP2 interpolated the bands from 3278 irreducible k-points. The sums over the Fermi surface are at 300 K, without spin–orbit coupling. The plasma frequency is Drude's, unscreened. All electrons are taken to have one mean free path λ, which isn't calculated. Correlations that make electrons heavier are left out.", "These figures depend on the U, and this method can leave a real Mott insulator metallic.", "These are the figures of the magnetic order that is given, and can change much with that order.", "The remaining notes are on the crystal's structure and ground state.", "r²SCAN+U can choose the wrong magnetic order, or give one to a crystal that really has none."], "caution": "Some of these results are doubtful; see the notes after them.", "structure": {"cell": {"a": 3.562, "b": 5.16, "c": 5.405, "alpha": 78.73, "beta": 76.14, "gamma": 69.4}, "sites": [["Ag", "1a", 0, 0, 0], ["Cr", "1h", 0.5, 0.5, 0.5], ["O", "1g", 0, 0.5, 0.5], ["F", "2i", 0.2801, 0.8305, 0.6534], ["F", "2i", 0.5177, 0.7135, 0.1706]], "relaxed_in": "r²SCAN+U (U = 1 eV on Cr)", "starting_structure": "a calculated one, made by putting other elements into a structure from the Materials Project or the Crystallography Open Database and relaxing it with the learned potential PET-OMat"}, "values": {"plasma_frequency_eV": 1.93, "rms_fermi_velocity_1e5_m_per_s": 2.39, "resistivity_times_mean_free_path_1e-16_ohm_m2": 43.6, "lowest_plasma_frequency_eV": 0.45, "highest_plasma_frequency_eV": 3.27, "resistivity_times_mean_free_path_along_best_axis_1e-16_ohm_m2": 16.7, "resistivity_times_mean_free_path_along_worst_axis_1e-16_ohm_m2": 255, "spin_polarisation_of_current_percent": 100}, "ground_state": {"method": "r²SCAN+U", "program": "dft", "energy_above_hull_meV_per_atom": 131, "magnetic_order": "ferrimagnetic"}, "notes_on_the_results": {"notes": ["The plasma frequency is 3.27 eV along a, 0.57 at 6° from [01−1] and 0.45 at 10° from [1−1−1], with a root mean square of 1.93.", "The resistivity times λ is 16.7 × 10⁻¹⁶ Ω m² along a, 203 at 18° from the normal to the ab plane and 255 at 11° from the normal to the ac plane, with a harmonic mean of 43.6.", "The mean plasma frequency is 1.93 eV for the majority spin and 0.00 eV for the minority spin, which add in squares. In these sums the two spins have 0.32 and 0.00 states per eV and atom. With one relaxation time, the current's spin polarisation is 100%, in favour of the majority spin.", "Its free electrons move almost only along one direction. Such a metal often opens a gap by a Peierls distortion, which needs a larger cell or less symmetry than the relaxation allows.", "The remaining notes are on the crystal's structure and ground state.", "The crystal comes out as a metal with its U, which suits insulators: a U favours moments, and an order of charges or orbitals that would open a gap can be missed."]}, "run_times": {"this_property": ["r²SCAN+U single point with band energies, 9 runs (7 atoms, 1,152 k-points, spin-polarised): from 21 s (bands at 320 k-points) to 31 s (bands at 819 k-points) on 16 vCPUs (AMD EPYC), summing to 4.1 min.", "BoltzTraP2, band interpolation and Boltzmann transport, 2 runs (7 atoms, 3 bands): 3 s (418 irreducible k-points) and 5 s (1,190 irreducible k-points) on 4 vCPUs (AMD EPYC).", "BoltzTraP2, band interpolation and Boltzmann transport (7 atoms, 3 bands, 3,278 irreducible k-points): 27 s on 32 vCPUs (AMD EPYC).", "Together these used 80 vCPU-minutes."]}}